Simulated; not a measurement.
{"formula": "YCrO4", "space_group": "I4_122", "property": "magnetic ordering temperature, exchange couplings and magnons", "method": {"name": "r²SCAN+U (U = 1 eV on Cr) fit to collinear orders' energies, with a classical Monte Carlo", "program": "The DFT code and UppASD 6.0.2", "known_error": "On oxides and fluorides with a U it was mostly too low, and came within a quarter of the measured ordering temperature for 7 of 9 in our first test but only 1 of 11 in a second, where it gave 0.1 to 2 times the measured one, and it was far too high for a ferromagnetic iodide."}, "notes": ["The couplings are from the energies of collinear orders, with the relaxed crystal held. 13 runs were made, in cells of up to 24 atoms. The k-meshes have 54 to 125 points.", "The Curie–Weiss temperature is much rougher than an ordering temperature, and can have the wrong sign where couplings compete.", "A coupling's neighbours are the number of such pairs that an atom of its first site has, on average.", "With the same couplings, quantum spins S would have mean-field and Curie–Weiss temperatures (S + 1)/S times as large as these classical ones.", "With a U the couplings and magnons may still be too strong. Classical spins order too low, which can hide that in the temperature.", "The remaining notes are on the crystal's structure and ground state.", "r²SCAN+U can choose the wrong magnetic order, or give one to a crystal that really has none.", "With a U, an order of the d orbitals can distort a crystal far more than it really does."], "values": {"curie_temperature_K": 42, "mean_field_temperature_K": 60, "curie_weiss_temperature_K": 60, "model_keeps_the_order": true, "magnon_bandwidth_meV": 59, "spin_wave_stiffness_meV_Å2": 89, "exchange_stiffness_pJ_per_m": 0.45, "mean_spins_with_what_they_induce_μB": {"Cr": 1.0}, "chief_couplings": [{"pair": "Cr–Cr", "distance_Å": 3.88, "neighbours": 4, "J_meV": 3.29}, {"pair": "Cr–Cr", "distance_Å": 5.88, "neighbours": 4, "J_meV": 0.39}, {"pair": "Cr–Cr", "distance_Å": 5.92, "neighbours": 4, "J_meV": 0.19}, {"pair": "Cr–Cr", "distance_Å": 5.92, "neighbours": 4, "J_meV": 0.12}, {"pair": "Cr–Cr", "distance_Å": 6.24, "neighbours": 2, "J_meV": -0.23}]}, "structure": {"cell": {"a": 7.114, "c": 6.245}, "sites": [["Y", "4a", 0, 0, 0], ["Cr", "4b", 0, 0, 0.5], ["O", "16g", 0.0049, 0.6828, 0.9237]], "relaxed_in": "r²SCAN+U (U = 1 eV on Cr)", "starting_structure": "a measured one from the Crystallography Open Database"}, "measured": ["The measured magnetic order is ferromagnetic, down to 1.8 K, by magnetic susceptibility (Tezuka et al., Journal of Materials Chemistry, 2002).", "The measured Curie temperature is 9.2 K, by magnetic susceptibility (Tezuka et al., Journal of Materials Chemistry, 2002).", "A real order can be non-collinear, or repeat over a longer distance than any of the few arrangements that are calculated."], "ground_state": {"method": "r²SCAN+U", "program": "dft", "energy_above_hull_meV_per_atom": 0, "magnetic_order": "ferromagnetic"}, "notes_on_the_results": {"notes": ["They are fitted to E = −Σ J e·e over pairs of unit vectors, so a positive J favours parallel spins. There are 6 couplings, out to 7.1 Å, which take in those of longer bonds. Of the couplings, 1 is too small to tell from none, and taken as none. The fit misses the energies by 0.05 meV per spin, where those energies span 15 meV per spin.", "All of one atom's couplings add up to: Cr +15.5 meV.", "In the model this order is stable against every small turn, so no spiral, canting or other order lies lower.", "The magnons are from linear spin-wave theory without anisotropy. Their stiffness is the geometric mean of three principal values that run from 60 to 110 meV Å².", "The remaining notes are on the crystal's structure and ground state.", "The crystal's structure is within 0.1 Å of space group I4_1/amd.", "The crystal's relaxation began in space group I4_1/amd with 12 atoms in the primitive cell, and didn't keep that symmetry.", "In our tests on oxides of tetravalent or pentavalent Cr, so narrow a gap in r²SCAN with a U was typically a quarter of HSE06's. So it may be several times too narrow, though the only one that we could set against measurement was too wide."]}, "run_times": {"this_property": ["r²SCAN+U single point, 5 runs (spin-polarised): from 29 s to 2.6 min (both of those: 24 atoms, 54 k-points) on 4 vCPUs (AMD EPYC), summing to 5.7 min.", "r²SCAN+U single point, 8 runs (24 atoms, spin-polarised): from 17 s (75 k-points) to 93 s (63 k-points) on 16 vCPUs (AMD EPYC), summing to 6.2 min.", "UppASD, classical Heisenberg Monte Carlo temperature scan with the model's ground state and spin waves (2 spins and 18 couplings per cell, supercells of some thousands of spins): 19 s on 16 vCPUs (AMD EPYC).", "Together these used 2.1 vCPU-hours."]}}